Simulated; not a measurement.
{"formula": "ScHfZn4", "space_group": "Pmmm", "property": "orbital make-up of the electronic states", "method": {"name": "r²SCAN, with Löwdin's projections of the states", "program": "our DFT code", "known_error": "In our tests on 61 crystals, our DFT code and VASP agreed within 0.05 eV on a centre and 1 point on a share nine times in ten, but another choice of orbitals often changes a share by 10 to 60% of itself, and typically moves a centre by 0.1 eV, or by 0.3 for an early metal's d and 0.7 for a metal's p."}, "notes": ["Our DFT code projects the states on free atoms' orbitals, made orthogonal by Löwdin's method, and our own script averages over energy, so counts and shares are approximate.", "A shell's centre is the mean energy of the middle 80% of its filled states, over all its element's atoms, and its marks are the means around their 10% and 90% points. Its count includes its share of the bonds, so a formally empty shell has one too.", "In our tests against measurement (in arXiv:1505.05245 and arXiv:2007.11150), r²SCAN put the d states of Zn and Cd 1.6 to 3.2 eV too high.", "Energies are from the Fermi level, and states are counted down to −17 eV. A shell may have gaps between its marks, so its centre is a mean and needn't be a level. Weight in a distant band can pull a mark far out, and the centre too.", "Densities of states are of both spins, and are converged to about 5%, except beside narrow peaks and in dips. Those at the Fermi level are averaged over about 0.1 eV, so beside a steep edge they take in its tail.", "The rest of the states lies in shells that aren't named, such as most elements' outer s, or in no orbital, as between the atoms. Most metals' empty p shells aren't projected on, so their neighbours' counts and shares take in part of that weight.", "The d shell of Sc is wide enough to take in part of the neighbours' states, so its weight in the filled states and at the Fermi level can be too high.", "These states are calculated without spin–orbit coupling, which would split Hf 5d."], "structure": {"cell": {"a": 3.143, "b": 4.29, "c": 7.448}, "sites": [["Sc", "1a", 0, 0, 0], ["Hf", "1g", 0, 0.5, 0.5], ["Zn", "2s", 0.5, 0, 0.3343], ["Zn", "2t", 0.5, 0.5, 0.1673]], "relaxed_in": "r²SCAN", "starting_structure": "a calculated one from the Alexandria database"}, "values": {"filled_shells": {"Sc 3d": {"electrons_per_atom": 2.2, "centre_eV": -1.66, "lower_mark_eV": -5.5, "upper_mark_eV": -0.2}, "Hf 5d": {"electrons_per_atom": 3.7, "centre_eV": -1.95, "lower_mark_eV": -5.9, "upper_mark_eV": -0.2}, "Zn 3d": {"electrons_per_atom": 9.9, "centre_eV": -7.33, "lower_mark_eV": -7.8, "upper_mark_eV": -6.8}}, "states_at_the_fermi_level_per_eV_per_atom": 0.63, "mean_states_per_eV_per_atom_in_ranges_from_the_fermi_level": {"−1.5 to 0 eV": 0.6, "−0.3 to 0 eV": 0.65, "0 to 0.3 eV": 0.61, "0 to 1.5 eV": 0.42}, "shares_at_the_fermi_level_percent": {"Hf 5d": 39, "Sc 3d": 34, "Zn 3d": 2, "the rest": 25}, "states_at_the_fermi_level_per_eV_per_atom_of_its_element": {"Sc 3d": 1.27, "Hf 5d": 1.48, "Zn 3d": 0.021}}, "ground_state": {"method": "r²SCAN", "program": "our DFT code", "energy_above_hull_meV_per_atom": 9, "magnetic_order": "none"}, "notes_on_the_results": {"notes": ["Within 1.5 eV of the Fermi level the density of states, per eV and atom and averaged over about 0.1 eV, is highest (0.69) at −1.05 eV. It stays above half of that from −1.88 to +1.08 eV, which reaches beyond those 1.5 eV. Within 1.5 eV of the Fermi level it is lowest (0.26) at +1.25 eV."]}, "run_times": {"this_property": ["Our DFT code, r²SCAN single point with density of states (6 atoms, 440 k-points, 2,835-point k-mesh for the density of states): 16 s on 16 vCPUs (AMD EPYC)."]}}